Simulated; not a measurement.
{"formula": "Sr4Ca3Mg", "space_group": "P4/mmm", "property": "surface energy and work function", "of": {"face": "(1 0 1)", "terminations": ["Sr, with Sr at 0.80 Å beneath it as cut", "Ca, with Ca at 1.10 Å beneath it as cut"]}, "method": {"name": "r²SCAN on a slab", "program": "dft", "known_error": "In our r²SCAN tests, work functions were 0.2 eV too low on average and up to 0.7 (37 faces of 16 crystals), and five elements' mean surface energies within 21% of measurement; compounds' are untested."}, "notes": ["The surface stress is rough: in our test on one face of a metal, it went from 0.8 to 1.9 N/m with the mesh and the thickness.", "The cut isn't flat, but goes round some atoms.", "The cut breaks 13.2 Sr–Ca (4.11 to 4.12 Å), 4.4 Sr–Mg (3.62 Å), 4.4 Sr–Sr (4.19 Å) and 3.3 Ca–Ca (4.19 Å) bonds per nm², for the two new faces together.", "The slab's two sides differ, so its energy and stress are their means, and any pair of numbers is in the order of the terminations.", "The slab is bare and stoichiometric. A learned potential (PET-OMat) chose its cut and starting positions, from which r²SCAN relaxed it, with its middle held. A reconstruction may have been missed, and no other thickness was tried."], "structure": {"cell": {"a": 4.19, "c": 21.239}, "sites": [["Sr", "2g", 0, 0, 0.1338], ["Sr", "2g", 0, 0, 0.4023], ["Ca", "1c", 0.5, 0.5, 0], ["Ca", "2h", 0.5, 0.5, 0.2677], ["Mg", "1d", 0.5, 0.5, 0.5]], "relaxed_in": "r²SCAN", "starting_structure": "a calculated one from the Alexandria database", "slab": {"atoms": 24, "thickness_A": 12.3, "surface_cell": {"a": 4.19, "b": 21.65, "gamma": 90.0}}}, "values": {"mean_surface_energy_J_per_m2": 0.52, "work_function_eV": [2.68, 2.88], "mean_tensile_surface_stress_averaged_over_directions_N_per_m": 0.2, "outer_atoms_move_out_from_slab_middle_A": [{"Sr": -0.06}, {"Ca": -0.26}]}, "ground_state": {"method": "r²SCAN", "program": "dft", "energy_above_hull_meV_per_atom": 38, "magnetic_order": "none"}, "notes_on_the_results": {"notes": ["Another cut of this face gives 0.51 J/m², as the mean of its two sides.", "Another cut of this face gives 0.51 J/m²."]}, "run_times": {"this_property": ["The learned potential PET-OMat, first guess at the structure, which DFT may not use (8 atoms): 14 s on 4 vCPUs (AMD EPYC).", "The learned potential PET-OMat, screening and relaxations of candidate slabs, 3 runs (at most 112 atoms): from 32 s (1 face) to 3.9 min (15 faces) on 16 vCPUs, summing to 5.5 min.", "r²SCAN relaxation in a fixed cell, 9 runs (cell with vacuum): from 16 s (8 atoms, 81 k-points, 3 steps) to 3.1 min (24 atoms, 18 k-points, 6 steps) on 16 vCPUs (Intel Xeon), summing to 18 min.", "r²SCAN single point, 2 runs (8 atoms, 169 k-points, cell with vacuum): 33 to 34 s each on 4 vCPUs (Intel Xeon).", "r²SCAN single point, 11 runs: from 12 s (8 atoms, 676 k-points) to 3.3 min (48 atoms, 26 k-points, cell with vacuum) on 16 vCPUs, summing to 12 min.", "Together these used 9.7 vCPU-hours.", "These runs were for 9 cuts of its faces together."]}}